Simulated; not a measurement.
{"formula": "Cd3BeS4", "space_group": "P-43m", "property": "point defect", "of": {"defect": "In on Cd's site"}, "method": {"name": "HSE06 supercell at one k-point, with the atoms held where r²SCAN left them after a search in PBEsol, and corrected for its size", "program": "VASP 6.6.1, with our DFT code for the band gap and the permittivities, and pydefect 0.10.1 for the correction"}, "notes": ["Charges from +1 to −1 were calculated, in a supercell of 48 atoms whose images lie 9.7 Å apart. There, at one mean-value k-point, away from Γ, VASP relaxed nine defect structures with PBEsol, and then, with r²SCAN, the best at each charge that the defect held. A relaxation stops, often at its first step in the second functional, once it is predicted to gain under 4 meV more in the first or 8 meV in the second, and that gain is counted. One that runs out of steps may have up to 50 meV left. The size correction (after Kumagai and Oba) uses a static permittivity of 9.0.", "Only the nearest neighbours are listed, so longer bonds may be left out.", "The remaining notes are on the crystal's structure and ground state.", "The gap in r²SCAN is typically 20 to 30% too narrow, by our tests."], "caution": "Some of these results are doubtful; see the notes after them.", "values": {"host_band_gap_eV": 2.76, "stable_charges": [1, 0], "further_charges_may_be_stable": true, "transition_levels": [{"charges": "+1/0", "above_valence_band_eV": 2.72, "below_conduction_band_eV": 0.04, "kind": "shallow donor"}]}, "structure": {"cell": {"a": 5.616}, "sites": [["Cd", "3c", 0, 0.5, 0.5], ["Be", "1a", 0, 0, 0], ["S", "4e", 0.2216, 0.2216, 0.2216]], "relaxed_in": "r²SCAN", "starting_structure": "a calculated one from the Alexandria database"}, "ground_state": {"method": "r²SCAN", "program": "our DFT code", "energy_above_hull_meV_per_atom": 51, "magnetic_order": "none"}, "notes_on_the_results": {"notes": ["VASP then ran HSE06 on four of the defect's structures and on the perfect cell, with the atoms held. Those are the states that were stable in r²SCAN or might become so, and the hybrid hasn't tested any other charge. The valence-band top is the perfect cell's highest level, moved by r²SCAN's step from its k-point to the true top, and the gap of 2.8 eV is HSE06's by our DFT code.", "As the Fermi level rises through the gap, the defect's charge goes from +1 to 0. (+1/0) is shallow: no deeper state of its electron was found, and a hydrogen-like model with a calculated band mass of 0.21 free-electron masses binds it by roughly 0.036 eV. No negative state was found to be stable in the gap (but no starting structure put a second electron into the first one's distortion).", "Counting from the valence-band top, the study from r²SCAN's energies, in the same gap, has (+1/0) at 2.60 eV. That study's energy at a charge of 0 isn't plain r²SCAN's, whose self-interaction tends to spread a carrier. The trapped electron's energy is taken from its orbital, as calculated in the same structure without that carrier. Not all of that study's levels are settled.", "At a charge of +1, it has 4 S at 2.49 Å, where Cd had 4 S at 2.54 Å.", "A shallow level's depth isn't the hybrid's own, since the model takes its mass and permittivity from the study in r²SCAN. HSE06 often makes so wide a gap too narrow, by a few tenths of an eV or, in the widest, by over 2 eV, so levels may lie further from one edge or both than is given, and one just inside the true gap may be missed."], "on_the_method": {"known_error": "Twenty donors' levels were 0.13 eV from measured ones on average, but the eight deeper than 0.1 eV were 0.3 off and the worst 1.2."}}, "run_times": {"this_property": ["Our DFT code, r²SCAN single point (8 atoms, 54 k-points): 6 s on 4 vCPUs (AMD EPYC).", "Our DFT code, HSE06 single point with band energies (8 atoms, 54 k-points, bands at 2 k-points): 23 s on 16 vCPUs (AMD EPYC).", "Our DFT code, r²SCAN single point with band energies (8 atoms, 5×5×5 k-mesh, bands at 4 k-points): 6 s on 4 vCPUs (AMD EPYC).", "Our DFT code, r²SCAN DFPT Γ-point phonons, permittivity and Born charges with their ground state (8 atoms, 5×5×5 k-mesh, further k-points of its own for the field's response): 24 s on 16 vCPUs (AMD EPYC).", "pydefect, finite-size charge corrections, 14 runs: 2 to 4 s each on 4 vCPUs (AMD EPYC), summing to 34 s.", "Its runs, timed or not, include those on the perfect crystal, and the semilocal search for the defect's structures."]}}